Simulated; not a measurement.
{"formula": "Mn3Cr(PO4)4", "space_group": "Pm", "property": "electronic permittivity and Born charges", "method": {"name": "HSE06 perturbation theory, with the ions held, on the structure from r²SCAN+U (U = 1.7 eV on Mn and 1 eV on Cr), in its magnetic order", "program": "dft", "known_error": "In our tests of HSE06 on 15 magnetic insulators, beside four in which it gave no value or didn't finish, the electronic permittivity was typically 6% from the measured one, and no crystal's mean error was much over 10%, except in two compounds of Eu, whose values were 20 and 51% too high."}, "notes": ["The indices and the reflectance, at normal incidence, hold well below the gap and above the vibrations, and the polarisability is by Clausius and Mossotti's relation. A single permittivity is a mean over directions, and the single index and the reflectance follow from the mean electronic permittivity. The principal indices are listed lowest first, and the birefringence is their spread.", "Tensors have x along a and y in the plane of a and b, and a Born tensor is that of the atom at its site's listed position, with a row for each direction of the field. An element's sites are numbered in the structure's order.", "The remaining notes are on the crystal's structure and ground state.", "In our tests on oxides, the gap in r²SCAN with a U missed measured ones by 0.5 eV on average, and was about as often too wide as too narrow.", "r²SCAN+U can choose the wrong magnetic order, or give one to a crystal that really has none."], "caution": "Some of these results are doubtful; see the notes after them.", "structure": {"cell": {"a": 4.769, "b": 5.852, "c": 9.665, "beta": 90.91}, "sites": [["Mn", "1a", 0, 0, 0], ["Mn", "1a", 0.338, 0, 0.4948], ["Mn", "1b", 0.4971, 0.5, 0.9334], ["Cr", "1b", 0.8627, 0.5, 0.441], ["P", "1a", 0.5194, 0, 0.8108], ["P", "1a", 0.8077, 0, 0.3094], ["P", "1b", 0.0307, 0.5, 0.1226], ["P", "1b", 0.3088, 0.5, 0.6231], ["O", "1a", 0.1268, 0, 0.3333], ["O", "1a", 0.2041, 0, 0.8362], ["O", "1a", 0.5638, 0, 0.6543], ["O", "1a", 0.7589, 0, 0.153], ["O", "1b", 0.0867, 0.5, 0.2772], ["O", "1b", 0.2509, 0.5, 0.7773], ["O", "1b", 0.6198, 0.5, 0.5995], ["O", "1b", 0.7131, 0.5, 0.0955], ["O", "2c", 0.1753, 0.2952, 0.0507], ["O", "2c", 0.1502, 0.2985, 0.5479], ["O", "2c", 0.6703, 0.2051, 0.8799], ["O", "2c", 0.6654, 0.2077, 0.3801]], "relaxed_in": "r²SCAN+U (U = 1.7 eV on Mn and 1 eV on Cr)", "starting_structure": "a calculated one from the Materials Project"}, "values": {"electronic_permittivity": 3.54, "refractive_index": 1.88, "principal_refractive_indices": [1.813, 1.888, 1.943], "birefringence": 0.13, "reflectance_below_the_gap": 0.094, "electronic_polarisability_Å3_per_formula_unit": 29.5, "electronic_permittivity_tensor": [[3.32, 0, 0.12], [0, 3.56, 0], [0.12, 0, 3.75]], "born_charges_e": [{"site": "Mn1", "mean": 3.61, "tensor": [[3.21, 0, -0.22], [0, 3.89, 0], [-0.67, 0, 3.71]]}, {"site": "Mn2", "mean": 3.66, "tensor": [[3.33, 0, 0.19], [0, 3.75, 0], [0.7, 0, 3.89]]}, {"site": "Mn3", "mean": 3.56, "tensor": [[3.23, 0, 0.4], [0, 3.84, 0], [0.59, 0, 3.62]]}, {"site": "Cr", "mean": 3.48, "tensor": [[3.3, 0, -0.03], [0, 3.6, 0], [-0.32, 0, 3.56]]}, {"site": "P1", "mean": 4.22, "tensor": [[3.7, 0, 0.66], [0, 4.15, 0], [-0.96, 0, 4.81]]}, {"site": "P2", "mean": 4.1, "tensor": [[3.7, 0, -0.65], [0, 3.88, 0], [0.95, 0, 4.72]]}, {"site": "P3", "mean": 4.13, "tensor": [[3.84, 0, -0.35], [0, 4.17, 0], [0.93, 0, 4.39]]}, {"site": "P4", "mean": 3.94, "tensor": [[3.62, 0, 0.74], [0, 3.42, 0], [-0.41, 0, 4.79]]}, {"site": "O1", "mean": -1.81, "tensor": [[-2.5, 0, -0.76], [0, -0.99, 0], [-1.47, 0, -1.95]]}, {"site": "O2", "mean": -1.8, "tensor": [[-2.47, 0, 0.75], [0, -1.0, 0], [1.43, 0, -1.94]]}, {"site": "O3", "mean": -2.08, "tensor": [[-1.19, 0, -0.57], [0, -1.11, 0], [-0.27, 0, -3.93]]}, {"site": "O4", "mean": -1.99, "tensor": [[-1.26, 0, 0.56], [0, -1.01, 0], [0.31, 0, -3.7]]}, {"site": "O5", "mean": -1.93, "tensor": [[-1.19, 0, 0.25], [0, -1.11, 0], [0.16, 0, -3.48]]}, {"site": "O6", "mean": -1.92, "tensor": [[-1.23, 0, -0.64], [0, -0.96, 0], [-0.31, 0, -3.56]]}, {"site": "O7", "mean": -1.77, "tensor": [[-2.55, 0, 0.75], [0, -0.98, 0], [1.08, 0, -1.77]]}, {"site": "O8", "mean": -1.81, "tensor": [[-2.59, 0, -0.87], [0, -1.01, 0], [-1.39, 0, -1.83]]}, {"site": "O9", "mean": -1.99, "tensor": [[-1.6, -0.02, 0.4], [-0.02, -3.03, -0.7], [0.23, -0.31, -1.35]]}, {"site": "O10", "mean": -1.94, "tensor": [[-1.65, 0.18, -0.51], [0.32, -2.73, -0.41], [-0.44, -0.27, -1.45]]}, {"site": "O11", "mean": -1.99, "tensor": [[-1.58, -0.02, -0.47], [-0.01, -2.95, -0.68], [-0.24, -0.38, -1.43]]}, {"site": "O12", "mean": -1.88, "tensor": [[-1.64, -0.08, 0.47], [-0.04, -2.56, -0.63], [0.27, -0.4, -1.44]]}]}, "ground_state": {"method": "r²SCAN+U", "program": "dft", "energy_above_hull_meV_per_atom": 23, "magnetic_order": "ferrimagnetic"}, "notes_on_the_results": {"notes": ["Where the gap without exact exchange is narrow or closed, as it is here, HSE06's electronic permittivity can be far off.", "The structure's stability wasn't tested in HSE06. In r²SCAN+U a vibration at Γ is imaginary, at 35i cm⁻¹.", "The remaining notes are on the crystal's structure and ground state.", "In rougher runs, whose k-points may differ, another magnetic order lies only 2.3 meV per Mn or Cr atom above the one that is given, and has a gap in r²SCAN+U that is about 0.4 eV narrower."]}, "run_times": {"this_property": ["HSE06 single point (24 atoms, 36 k-points, spin-polarised): 13 min on 16 vCPUs (Intel Xeon).", "HSE06 DFPT permittivity and Born charges with their ground state (24 atoms, 36 k-points, further k-points of its own for the field's response, spin-polarised): 12 min on 32 vCPUs (Intel Xeon).", "Together these used 9.7 vCPU-hours."]}}